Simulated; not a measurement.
{"material": "amorphous Ti₀.₆B₀.₄O₁.₈ on GaN", "family": "amorphous insulators on GaN and silicon carbide", "design": {"channel": "GaN", "host": "Ti", "guest": "B", "share": 0.4, "nitrogen": 0}, "what": "one periodic stack of amorphous Ti₀.₆B₀.₄O₁.₈ and GaN(0001), with two interfaces", "formula": "Ga120Ti24B16H18N120O81", "method": "Quenched from the melt with the learned potential PET-MAD, and partly relaxed in r²SCAN with the channel's inner planes held. The barriers use this stack's line-up, HSE06 edges for the channel, and dielectric-dependent PBE0 edges for the vibrating glass. The channel is two mirrored halves, whose backs are capped with hydrogen and face each other across a gap.", "check_against_measurements": {"summary": "Barriers for holes were compared with 18 photoemission values from three groups, mostly of simple oxides on GaN. A change of insulator within one group's values was 0.63 eV off, against 1.03 eV for predicting no change, but among the metal oxides alone it was hardly better than predicting no change. Barriers for electrons failed the same check (1.6 eV off, no better than no change), and oxynitrides, the interface's own dipole and the other properties are unchecked.", "properties": {"barrier for holes": {"bar": "missed, with an error in a change of 0.63 eV, where 0.5 was allowed and predicting no change gives 1.03", "least_change_taken_as_resolved": "0.65 eV"}}, "failed": {"barrier for electrons": "an error in a change of 1.63 eV, against a bar of 0.50 and 1.60 for predicting no change"}}, "known_limit": "Against 12 measured cases on GaN and SiC, ten of this method's conduction edges were within about 0.8 eV, as often high as low. MgO's was about 3 eV too low, and that of an oxide of Al and Ti 1.5 eV too high. So a change in the barrier for electrons between insulators was no better than predicting none.", "caveats": ["By our own rule, a cell is partly crystallised if its cations' strongest Bragg peak is over half a perfect crystal's. Glassy ones have 0.15 to 0.4 of it, and some lie between.", "The hybrid's gaps of these glasses can miss those of real films by about 2 eV either way. Silica's is 9.9 eV against a measured 8.9 (Afanas'ev and Stesmans, 2000), and MgO's barriers on GaN are 2.3 eV for holes and 0.1 for electrons, against a measured 1.2 and 2.8 (Supardan and colleagues, 2019)."], "against_photoemission": "This very pair wasn't compared. In the check's TiO₂ on GaN, the insulator's conduction edge over the channel's valence edge is 0.53 eV above one group's measured value, and the barrier for holes is 0.34 eV above one group's measured value. This design may miss by another amount.", "quench_ps": 13.8, "partly_crystallised": false, "strongest_bragg_peak_of_the_cations": 0.25, "barriers_ev": {"electrons": 1.365, "holes": 1.119}, "r2scan_gap_at_one_k_point_ev": 2.383, "largest_force_left_ev_angstrom": 0.183, "structure_from_learned_potential": {"lattice_angstrom": [[9.567, 5.524, 0.0], [-9.567, 5.524, 0.0], [0.0, 0.0, 46.271]], "sites_fractional": [["Ga", 0.004, 0.5086, 0.6053], ["Ga", 0.1695, 0.8507, 0.6075], ["Ga", 0.0093, 0.0038, 0.6085], ["Ga", 0.1686, 0.3364, 0.6054], ["Ga", 0.3353, 0.6719, 0.6035], ["Ga", 0.3427, 0.1683, 0.6093], ["Ga", 0.4978, 0.5057, 0.6046], ["Ga", 0.673, 0.8376, 0.6069], ["Ga", 0.4978, 0.994, 0.6067], ["Ga", 0.6709, 0.3341, 0.6047], ["Ga", 0.8328, 0.6672, 0.6048], ["Ga", 0.8334, 0.1686, 0.6041], ["N", 0.1701, 0.68, 0.5927], ["N", 0.3401, 0.006, 0.5921], ["N", 0.1751, 0.1707, 0.5941], ["N", 0.3314, 0.5031, 0.5908], ["N", 0.5071, 0.8346, 0.5918], ["N", 0.5037, 0.339, 0.5935], ["N", 0.6673, 0.6704, 0.5915], ["N", 0.8389, 0.0033, 0.5925], ["N", 0.6629, 0.1624, 0.5918], ["N", 0.835, 0.5022, 0.5916], ["N", 0.9976, 0.835, 0.5923], ["N", 0.001, 0.3375, 0.5926], ["Ga", 0.1671, 0.6694, 0.5504], ["Ga", 0.3343, 0.001, 0.5504], ["Ga", 0.168, 0.1665, 0.5512], ["Ga", 0.3331, 0.5003, 0.5493], ["Ga", 0.5019, 0.8342, 0.55], ["Ga", 0.4997, 0.3333, 0.5507], ["Ga", 0.6668, 0.6677, 0.5499], ["Ga", 0.8341, 0.9996, 0.5505], ["Ga", 0.6654, 0.1652, 0.5499], ["Ga", 0.8335, 0.5004, 0.5498], ["Ga", 1.0, 0.834, 0.5504], ["Ga", 0.0003, 0.334, 0.5501], ["N", 0.0, 0.5, 0.5364], ["N", 0.1667, 0.8333, 0.5364], ["N", 0.0, 0.0, 0.5364], ["N", 0.1667, 0.3333, 0.5364], ["N", 0.3333, 0.6667, 0.5364], ["N", 0.3333, 0.1667, 0.5364], ["N", 0.5, 0.5, 0.5364], ["N", 0.6667, 0.8333, 0.5364], ["N", 0.5, 0.0, 0.5364], ["N", 0.6667, 0.3333, 0.5364], ["N", 0.8333, 0.6667, 0.5364], ["N", 0.8333, 0.1667, 0.5364], ["Ga", 0.0, 0.5, 0.4941], ["Ga", 0.1667, 0.8333, 0.4941], ["Ga", 0.0, 0.0, 0.4941], ["Ga", 0.1667, 0.3333, 0.4941], ["Ga", 0.3333, 0.6667, 0.4941], ["Ga", 0.3333, 0.1667, 0.4941], ["Ga", 0.5, 0.5, 0.4941], ["Ga", 0.6667, 0.8333, 0.4941], ["Ga", 0.5, 0.0, 0.4941], ["Ga", 0.6667, 0.3333, 0.4941], ["Ga", 0.8333, 0.6667, 0.4941], ["Ga", 0.8333, 0.1667, 0.4941], ["N", 0.1667, 0.6667, 0.4803], ["N", 0.3333, 1.0, 0.4803], ["N", 0.1667, 0.1667, 0.4803], ["N", 0.3333, 0.5, 0.4803], ["N", 0.5, 0.8333, 0.4803], ["N", 0.5, 0.3333, 0.4803], ["N", 0.6667, 0.6667, 0.4803], ["N", 0.8333, 1.0, 0.4803], ["N", 0.6667, 0.1667, 0.4803], ["N", 0.8333, 0.5, 0.4803], ["N", 0.0, 0.8333, 0.4803], ["N", 1.0, 0.3333, 0.4803], ["Ga", 0.1667, 0.6667, 0.438], ["Ga", 0.3333, 1.0, 0.438], ["Ga", 0.1667, 0.1667, 0.438], ["Ga", 0.3333, 0.5, 0.438], ["Ga", 0.5, 0.8333, 0.438], ["Ga", 0.5, 0.3333, 0.438], ["Ga", 0.6667, 0.6667, 0.438], ["Ga", 0.8333, 1.0, 0.438], ["Ga", 0.6667, 0.1667, 0.438], ["Ga", 0.8333, 0.5, 0.438], ["Ga", 0.0, 0.8333, 0.438], ["Ga", 1.0, 0.3333, 0.438], ["N", 0.0, 0.5, 0.4242], ["N", 0.1667, 0.8333, 0.4242], ["N", 0.0, 0.0, 0.4242], ["N", 0.1667, 0.3333, 0.4242], ["N", 0.3333, 0.6667, 0.4242], ["N", 0.3333, 0.1667, 0.4242], ["N", 0.5, 0.5, 0.4242], ["N", 0.6667, 0.8333, 0.4242], ["N", 0.5, 0.0, 0.4242], ["N", 0.6667, 0.3333, 0.4242], ["N", 0.8333, 0.6667, 0.4242], ["N", 0.8333, 0.1667, 0.4242], ["Ga", 0.0, 0.5, 0.3819], ["Ga", 0.1667, 0.8333, 0.3819], ["Ga", 0.0, 0.0, 0.3819], ["Ga", 0.1667, 0.3333, 0.3819], ["Ga", 0.3333, 0.6667, 0.3819], ["Ga", 0.3333, 0.1667, 0.3819], ["Ga", 0.5, 0.5, 0.3819], ["Ga", 0.6667, 0.8333, 0.3819], ["Ga", 0.5, 0.0, 0.3819], ["Ga", 0.6667, 0.3333, 0.3819], ["Ga", 0.8333, 0.6667, 0.3819], ["Ga", 0.8333, 0.1667, 0.3819], ["N", 0.1667, 0.6667, 0.368], ["N", 0.3333, 1.0, 0.368], ["N", 0.1667, 0.1667, 0.368], ["N", 0.3333, 0.5, 0.368], ["N", 0.5, 0.8333, 0.368], ["N", 0.5, 0.3333, 0.368], ["N", 0.6667, 0.6667, 0.368], ["N", 0.8333, 1.0, 0.368], ["N", 0.6667, 0.1667, 0.368], ["N", 0.8333, 0.5, 0.368], ["N", 0.0, 0.8333, 0.368], ["N", 1.0, 0.3333, 0.368], ["H", 0.3333, 1.0, 0.346], ["H", 0.1667, 0.1667, 0.346], ["H", 0.3333, 0.5, 0.346], ["H", 0.5, 0.8333, 0.346], ["H", 0.6667, 0.6667, 0.346], ["H", 0.6667, 0.1667, 0.346], ["H", 0.8333, 0.5, 0.346], ["H", 0.0, 0.8333, 0.346], ["H", 1.0, 0.3333, 0.346], ["Ga", 0.9994, 0.497, 0.9999], ["Ga", 0.1617, 0.83, 0.9997], ["Ga", 0.9944, 0.9924, 0.0008], ["Ga", 0.1643, 0.325, 0.0026], ["Ga", 0.3331, 0.6659, 0.0003], ["Ga", 0.3291, 0.1667, 0.001], ["Ga", 0.5, 0.4973, 0.9998], ["Ga", 0.6552, 0.8277, 0.9969], ["Ga", 0.5018, 0.0021, 0.0009], ["Ga", 0.6663, 0.3338, 0.0005], ["Ga", 0.8332, 0.6675, 0.004], ["Ga", 0.8243, 0.1608, 0.0029], ["N", 0.165, 0.664, 0.0132], ["N", 0.331, 0.9984, 0.0124], ["N", 0.1592, 0.1581, 0.0155], ["N", 0.3313, 0.4955, 0.0131], ["N", 0.497, 0.8338, 0.0147], ["N", 0.4986, 0.3312, 0.0144], ["N", 0.6639, 0.668, 0.0139], ["N", 0.8252, 0.9929, 0.0126], ["N", 0.6649, 0.1697, 0.0156], ["N", 0.8356, 0.4997, 0.0145], ["N", 0.9991, 0.8313, 0.0165], ["N", 0.9967, 0.3274, 0.0142], ["Ga", 0.1666, 0.6667, 0.0557], ["Ga", 0.3329, 0.9995, 0.0555], ["Ga", 0.1655, 0.1649, 0.0569], ["Ga", 0.3338, 0.4999, 0.0559], ["Ga", 0.5005, 0.8337, 0.0561], ["Ga", 0.5002, 0.3333, 0.0562], ["Ga", 0.6659, 0.6677, 0.056], ["Ga", 0.8318, 0.9977, 0.0556], ["Ga", 0.6662, 0.1674, 0.057], ["Ga", 0.8339, 0.4996, 0.0565], ["Ga", 0.0006, 0.8336, 0.0573], ["Ga", 0.9996, 0.3328, 0.0565], ["N", 0.0, 0.5, 0.07], ["N", 0.1667, 0.8333, 0.07], ["N", 0.0, 0.0, 0.07], ["N", 0.1667, 0.3333, 0.07], ["N", 0.3333, 0.6667, 0.07], ["N", 0.3333, 0.1667, 0.07], ["N", 0.5, 0.5, 0.07], ["N", 0.6667, 0.8333, 0.07], ["N", 0.5, 0.0, 0.07], ["N", 0.6667, 0.3333, 0.07], ["N", 0.8333, 0.6667, 0.07], ["N", 0.8333, 0.1667, 0.07], ["Ga", 0.0, 0.5, 0.1123], ["Ga", 0.1667, 0.8333, 0.1123], ["Ga", 0.0, 0.0, 0.1123], ["Ga", 0.1667, 0.3333, 0.1123], ["Ga", 0.3333, 0.6667, 0.1123], ["Ga", 0.3333, 0.1667, 0.1123], ["Ga", 0.5, 0.5, 0.1123], ["Ga", 0.6667, 0.8333, 0.1123], ["Ga", 0.5, 0.0, 0.1123], ["Ga", 0.6667, 0.3333, 0.1123], ["Ga", 0.8333, 0.6667, 0.1123], ["Ga", 0.8333, 0.1667, 0.1123], ["N", 0.1667, 0.6667, 0.1261], ["N", 0.3333, 1.0, 0.1261], ["N", 0.1667, 0.1667, 0.1261], ["N", 0.3333, 0.5, 0.1261], ["N", 0.5, 0.8333, 0.1261], ["N", 0.5, 0.3333, 0.1261], ["N", 0.6667, 0.6667, 0.1261], ["N", 0.8333, 1.0, 0.1261], ["N", 0.6667, 0.1667, 0.1261], ["N", 0.8333, 0.5, 0.1261], ["N", 0.0, 0.8333, 0.1261], ["N", 1.0, 0.3333, 0.1261], ["Ga", 0.1667, 0.6667, 0.1684], ["Ga", 0.3333, 1.0, 0.1684], ["Ga", 0.1667, 0.1667, 0.1684], ["Ga", 0.3333, 0.5, 0.1684], ["Ga", 0.5, 0.8333, 0.1684], ["Ga", 0.5, 0.3333, 0.1684], ["Ga", 0.6667, 0.6667, 0.1684], ["Ga", 0.8333, 1.0, 0.1684], ["Ga", 0.6667, 0.1667, 0.1684], ["Ga", 0.8333, 0.5, 0.1684], ["Ga", 0.0, 0.8333, 0.1684], ["Ga", 1.0, 0.3333, 0.1684], ["N", 0.0, 0.5, 0.1822], ["N", 0.1667, 0.8333, 0.1822], ["N", 0.0, 0.0, 0.1822], ["N", 0.1667, 0.3333, 0.1822], ["N", 0.3333, 0.6667, 0.1822], ["N", 0.3333, 0.1667, 0.1822], ["N", 0.5, 0.5, 0.1822], ["N", 0.6667, 0.8333, 0.1822], ["N", 0.5, 0.0, 0.1822], ["N", 0.6667, 0.3333, 0.1822], ["N", 0.8333, 0.6667, 0.1822], ["N", 0.8333, 0.1667, 0.1822], ["Ga", 0.0, 0.5, 0.2245], ["Ga", 0.1667, 0.8333, 0.2245], ["Ga", 0.0, 0.0, 0.2245], ["Ga", 0.1667, 0.3333, 0.2245], ["Ga", 0.3333, 0.6667, 0.2245], ["Ga", 0.3333, 0.1667, 0.2245], ["Ga", 0.5, 0.5, 0.2245], ["Ga", 0.6667, 0.8333, 0.2245], ["Ga", 0.5, 0.0, 0.2245], ["Ga", 0.6667, 0.3333, 0.2245], ["Ga", 0.8333, 0.6667, 0.2245], ["Ga", 0.8333, 0.1667, 0.2245], ["N", 0.1667, 0.6667, 0.2384], ["N", 0.3333, 1.0, 0.2384], ["N", 0.1667, 0.1667, 0.2384], ["N", 0.3333, 0.5, 0.2384], ["N", 0.5, 0.8333, 0.2384], ["N", 0.5, 0.3333, 0.2384], ["N", 0.6667, 0.6667, 0.2384], ["N", 0.8333, 1.0, 0.2384], ["N", 0.6667, 0.1667, 0.2384], ["N", 0.8333, 0.5, 0.2384], ["N", 0.0, 0.8333, 0.2384], ["N", 1.0, 0.3333, 0.2384], ["H", 0.3333, 1.0, 0.2604], ["H", 0.1667, 0.1667, 0.2604], ["H", 0.3333, 0.5, 0.2604], ["H", 0.5, 0.8333, 0.2604], ["H", 0.6667, 0.6667, 0.2604], ["H", 0.6667, 0.1667, 0.2604], ["H", 0.8333, 0.5, 0.2604], ["H", 0.0, 0.8333, 0.2604], ["H", 1.0, 0.3333, 0.2604], ["Ti", 0.6651, 0.5017, 0.7203], ["O", 0.4938, 0.5504, 0.6435], ["O", 0.6812, 0.7946, 0.8213], ["O", 0.2357, 0.9183, 0.6945], ["Ti", 0.84, 0.0251, 0.6661], ["O", 0.9926, 0.1004, 0.7566], ["O", 0.8559, 0.1416, 0.8504], ["O", 0.805, 0.1609, 0.9612], ["O", 0.0107, 0.4564, 0.9611], ["O", 0.0251, 0.6297, 0.8736], ["O", 0.9408, 0.4082, 0.7371], ["B", 0.7383, 0.8051, 0.7153], ["O", 0.0053, 0.1406, 0.8139], ["O", 0.6808, 0.1043, 0.8023], ["Ti", 0.7103, 0.1653, 0.8375], ["O", 0.9898, 0.0272, 0.8575], ["B", 0.6874, 0.438, 0.8355], ["O", 0.6792, 0.3133, 0.8325], ["Ti", 0.2461, 0.0586, 0.673], ["O", 0.8068, 0.1619, 0.6445], ["O", 0.8165, 0.7349, 0.7811], ["O", 0.1057, 0.4249, 0.8489], ["O", 0.3974, 0.0104, 0.7918], ["B", 0.0115, 0.4734, 0.6679], ["O", 0.5252, 0.5853, 0.7871], ["B", 0.668, 0.0965, 0.9476], ["O", 0.8255, 0.6218, 0.7384], ["O", 0.2141, 0.0698, 0.7931], ["O", 0.8877, 0.1559, 0.7], ["O", 0.312, 0.2053, 0.9635], ["Ti", 0.6577, 0.6465, 0.6619], ["O", 0.4059, 0.1901, 0.6485], ["B", 0.8705, 0.6679, 0.7667], ["O", 0.6951, 0.5341, 0.9074], ["Ti", 0.6592, 0.7632, 0.7827], ["Ti", 0.8024, 0.2699, 0.7171], ["O", 0.4538, 0.9357, 0.6449], ["O", 0.1273, 0.5107, 0.6846], ["O", 0.4131, 0.7944, 0.6876], ["Ti", 0.1749, 0.7816, 0.8557], ["O", 0.2125, 0.2128, 0.9192], ["O", 0.8835, 0.3623, 0.677], ["O", 0.4112, 0.1977, 0.7018], ["B", 0.4097, 0.8126, 0.6584], ["O", 0.6071, 0.635, 0.8744], ["O", 0.164, 0.9592, 0.639], ["Ti", 0.5667, 0.6226, 0.8359], ["O", 0.0136, 0.3156, 0.9089], ["O", 0.3137, 0.8325, 0.8855], ["O", 0.5079, 0.4332, 0.7402], ["Ti", 0.3123, 0.2877, 0.7146], ["O", 0.8544, 0.6869, 0.9622], ["B", 0.7644, 0.2511, 0.6596], ["O", 0.7247, 0.8463, 0.7423], ["O", 0.1702, 0.1484, 0.6934], ["Ti", 0.5029, 0.0106, 0.8974], ["O", 0.3928, 0.5977, 0.8358], ["Ti", 0.2239, 0.5318, 0.8199], ["Ti", 0.9871, 0.3016, 0.9459], ["B", 0.4734, 0.7657, 0.9475], ["O", 0.8668, 0.3999, 0.8771], ["O", 0.6603, 0.6765, 0.7037], ["O", 0.6054, 0.82, 0.958], ["O", 0.1045, 0.8138, 0.9617], ["Ti", 0.3259, 0.848, 0.7153], ["O", 0.8052, 0.5478, 0.8491], ["Ti", 0.1312, 0.1747, 0.7858], ["O", 0.966, 0.6351, 0.7776], ["O", 0.3526, 0.6815, 0.9614], ["O", 0.8382, 0.9149, 0.6996], ["O", 0.4677, 0.3983, 0.8886], ["B", 0.9853, 0.8201, 0.96], ["O", 0.4563, 0.9793, 0.7367], ["B", 0.3244, 0.7322, 0.9025], ["O", 0.544, 0.5163, 0.9611], ["Ti", 0.4197, 0.3888, 0.7788], ["O", 0.6626, 0.1717, 0.6822], ["O", 0.9756, 0.9377, 0.9624], ["O", 0.9794, 0.0491, 0.6459], ["O", 0.3466, 0.6834, 0.6438], ["O", 0.2375, 0.1476, 0.8608], ["B", 0.113, 0.0274, 0.8555], ["O", 0.4498, 0.8026, 0.9185], ["B", 0.8881, 0.5231, 0.8663], ["O", 0.4215, 0.1156, 0.9031], ["B", 0.3541, 0.1051, 0.7906], ["O", 0.2676, 0.356, 0.8018], ["O", 0.6676, 0.0962, 0.9185], ["Ti", 0.8522, 0.0478, 0.7332], ["O", 0.0186, 0.5421, 0.6436], ["Ti", 0.3397, 0.2176, 0.8931], ["O", 0.2117, 0.6962, 0.8282], ["O", 0.3406, 0.4476, 0.6978], ["B", 0.2226, 0.2272, 0.9481], ["B", 0.5898, 0.5243, 0.8899], ["O", 0.2605, 0.2757, 0.7525], ["O", 0.1986, 0.7043, 0.7373], ["Ti", 0.6932, 0.521, 0.9461], ["Ti", 0.5638, 0.2721, 0.6776], ["O", 0.6213, 0.4624, 0.6796], ["O", 0.5475, 0.0412, 0.9627], ["O", 0.1905, 0.371, 0.6443], ["O", 0.7365, 0.1185, 0.7445], ["O", 0.1187, 0.9073, 0.8508], ["Ti", 0.2779, 0.5094, 0.6684], ["O", 0.8054, 0.6661, 0.6441], ["O", 0.1361, 0.2762, 0.9619], ["O", 0.679, 0.3409, 0.7179], ["O", 0.6936, 0.3732, 0.9616], ["O", 0.6963, 0.3125, 0.6433], ["Ti", 0.0593, 0.459, 0.8833], ["Ti", 0.5467, 0.005, 0.7729], ["O", 0.5433, 0.8466, 0.7778], ["O", 0.1483, 0.5113, 0.7837], ["O", 0.5652, 0.0458, 0.8622], ["O", 0.2287, 0.5973, 0.9012], ["Ti", 0.0626, 0.5653, 0.758], ["B", 0.9483, 0.104, 0.8408], ["O", 0.4508, 0.246, 0.7869], ["O", 0.6946, 0.8459, 0.6487], ["O", 0.586, 0.4657, 0.8271]]}, "structure_after_r2scan": {"lattice_angstrom": [[9.567, 5.524, 0.0], [-9.567, 5.524, 0.0], [0.0, 0.0, 46.271]], "sites_fractional": [["Ga", 0.0048, 0.507, 0.6054], ["Ga", 0.1698, 0.8473, 0.6083], ["Ga", 0.0061, 0.0033, 0.6074], ["Ga", 0.1692, 0.335, 0.6053], ["Ga", 0.336, 0.6705, 0.6038], ["Ga", 0.3455, 0.1676, 0.6095], ["Ga", 0.499, 0.5048, 0.6046], ["Ga", 0.6728, 0.8359, 0.6069], ["Ga", 0.4976, 0.992, 0.607], ["Ga", 0.6728, 0.3326, 0.6051], ["Ga", 0.8339, 0.6665, 0.6048], ["Ga", 0.833, 0.1672, 0.6043], ["N", 0.171, 0.6783, 0.5929], ["N", 0.3397, 0.004, 0.5924], ["N", 0.1762, 0.1691, 0.5943], ["N", 0.3325, 0.5022, 0.5909], ["N", 0.5071, 0.8333, 0.5918], ["N", 0.5057, 0.3383, 0.5937], ["N", 0.6682, 0.6696, 0.5916], ["N", 0.8378, 0.0024, 0.5923], ["N", 0.6629, 0.1609, 0.5919], ["N", 0.8359, 0.5013, 0.5917], ["N", 0.9995, 0.8354, 0.5927], ["N", 0.0013, 0.3358, 0.5926], ["Ga", 0.1673, 0.6694, 0.5506], ["Ga", 0.3343, 0.0007, 0.5507], ["Ga", 0.1685, 0.1665, 0.5512], ["Ga", 0.3333, 0.5004, 0.5494], ["Ga", 0.5019, 0.8341, 0.5501], ["Ga", 0.5001, 0.3333, 0.5509], ["Ga", 0.6669, 0.6677, 0.55], ["Ga", 0.8337, 0.9995, 0.5504], ["Ga", 0.6652, 0.1649, 0.5501], ["Ga", 0.8335, 0.5003, 0.5499], ["Ga", 0.0004, 0.8339, 0.5505], ["Ga", 0.0002, 0.3338, 0.5502], ["N", 0.0, 0.5, 0.5364], ["N", 0.1667, 0.8333, 0.5364], ["N", 0.0, 0.0, 0.5364], ["N", 0.1667, 0.3333, 0.5364], ["N", 0.3333, 0.6667, 0.5364], ["N", 0.3333, 0.1667, 0.5364], ["N", 0.5, 0.5, 0.5364], ["N", 0.6667, 0.8333, 0.5364], ["N", 0.5, 0.0, 0.5364], ["N", 0.6667, 0.3333, 0.5364], ["N", 0.8333, 0.6667, 0.5364], ["N", 0.8333, 0.1667, 0.5364], ["Ga", 0.0, 0.5, 0.4941], ["Ga", 0.1667, 0.8333, 0.4941], ["Ga", 0.0, 0.0, 0.4941], ["Ga", 0.1667, 0.3333, 0.4941], ["Ga", 0.3333, 0.6667, 0.4941], ["Ga", 0.3333, 0.1667, 0.4941], ["Ga", 0.5, 0.5, 0.4941], ["Ga", 0.6667, 0.8333, 0.4941], ["Ga", 0.5, 0.0, 0.4941], ["Ga", 0.6667, 0.3333, 0.4941], ["Ga", 0.8333, 0.6667, 0.4941], ["Ga", 0.8333, 0.1667, 0.4941], ["N", 0.1667, 0.6667, 0.4803], ["N", 0.3333, 1.0, 0.4803], ["N", 0.1667, 0.1667, 0.4803], ["N", 0.3333, 0.5, 0.4803], ["N", 0.5, 0.8333, 0.4803], ["N", 0.5, 0.3333, 0.4803], ["N", 0.6667, 0.6667, 0.4803], ["N", 0.8333, 1.0, 0.4803], ["N", 0.6667, 0.1667, 0.4803], ["N", 0.8333, 0.5, 0.4803], ["N", 0.0, 0.8333, 0.4803], ["N", 1.0, 0.3333, 0.4803], ["Ga", 0.1667, 0.6667, 0.438], ["Ga", 0.3333, 1.0, 0.438], ["Ga", 0.1667, 0.1667, 0.438], ["Ga", 0.3333, 0.5, 0.438], ["Ga", 0.5, 0.8333, 0.438], ["Ga", 0.5, 0.3333, 0.438], ["Ga", 0.6667, 0.6667, 0.438], ["Ga", 0.8333, 1.0, 0.438], ["Ga", 0.6667, 0.1667, 0.438], ["Ga", 0.8333, 0.5, 0.438], ["Ga", 0.0, 0.8333, 0.438], ["Ga", 1.0, 0.3333, 0.438], ["N", 0.0, 0.5, 0.4242], ["N", 0.1667, 0.8333, 0.4242], ["N", 0.0, 0.0, 0.4242], ["N", 0.1667, 0.3333, 0.4242], ["N", 0.3333, 0.6667, 0.4242], ["N", 0.3333, 0.1667, 0.4242], ["N", 0.5, 0.5, 0.4242], ["N", 0.6667, 0.8333, 0.4242], ["N", 0.5, 0.0, 0.4242], ["N", 0.6667, 0.3333, 0.4242], ["N", 0.8333, 0.6667, 0.4242], ["N", 0.8333, 0.1667, 0.4242], ["Ga", 0.0, 0.5, 0.3819], ["Ga", 0.1667, 0.8333, 0.3819], ["Ga", 0.0, 0.0, 0.3819], ["Ga", 0.1667, 0.3333, 0.3819], ["Ga", 0.3333, 0.6667, 0.3819], ["Ga", 0.3333, 0.1667, 0.3819], ["Ga", 0.5, 0.5, 0.3819], ["Ga", 0.6667, 0.8333, 0.3819], ["Ga", 0.5, 0.0, 0.3819], ["Ga", 0.6667, 0.3333, 0.3819], ["Ga", 0.8333, 0.6667, 0.3819], ["Ga", 0.8333, 0.1667, 0.3819], ["N", 0.1667, 0.6667, 0.368], ["N", 0.3333, 1.0, 0.368], ["N", 0.1667, 0.1667, 0.368], ["N", 0.3333, 0.5, 0.368], ["N", 0.5, 0.8333, 0.368], ["N", 0.5, 0.3333, 0.368], ["N", 0.6667, 0.6667, 0.368], ["N", 0.8333, 1.0, 0.368], ["N", 0.6667, 0.1667, 0.368], ["N", 0.8333, 0.5, 0.368], ["N", 0.0, 0.8333, 0.368], ["N", 1.0, 0.3333, 0.368], ["H", 0.3333, 1.0, 0.346], ["H", 0.1667, 0.1667, 0.346], ["H", 0.3333, 0.5, 0.346], ["H", 0.5, 0.8333, 0.346], ["H", 0.6667, 0.6667, 0.346], ["H", 0.6667, 0.1667, 0.346], ["H", 0.8333, 0.5, 0.346], ["H", 0.0, 0.8333, 0.346], ["H", 1.0, 0.3333, 0.346], ["Ga", 0.9993, 0.497, 0.9996], ["Ga", 0.1615, 0.8299, 0.9992], ["Ga", 0.9936, 0.9921, 0.0005], ["Ga", 0.1633, 0.3245, 0.0014], ["Ga", 0.3332, 0.6659, 0.9999], ["Ga", 0.3282, 0.1672, 0.0003], ["Ga", 0.4996, 0.4969, 0.9997], ["Ga", 0.6548, 0.8268, 0.9968], ["Ga", 0.5018, 0.002, 0.0006], ["Ga", 0.6659, 0.3338, 0.0004], ["Ga", 0.8326, 0.6669, 0.0033], ["Ga", 0.8243, 0.1612, 0.0022], ["N", 0.1652, 0.6642, 0.013], ["N", 0.3308, 0.9989, 0.012], ["N", 0.1585, 0.1585, 0.0151], ["N", 0.3303, 0.4947, 0.0128], ["N", 0.497, 0.8336, 0.0145], ["N", 0.4979, 0.3307, 0.0142], ["N", 0.664, 0.6675, 0.0138], ["N", 0.8249, 0.9931, 0.0124], ["N", 0.6652, 0.1697, 0.0153], ["N", 0.8355, 0.5, 0.0143], ["N", 0.9986, 0.8309, 0.0162], ["N", 0.9968, 0.3274, 0.0138], ["Ga", 0.1666, 0.6667, 0.0555], ["Ga", 0.3329, 0.9997, 0.0553], ["Ga", 0.1654, 0.1652, 0.0566], ["Ga", 0.3334, 0.4996, 0.0557], ["Ga", 0.5003, 0.8336, 0.056], ["Ga", 0.5, 0.3332, 0.056], ["Ga", 0.6661, 0.6677, 0.0559], ["Ga", 0.8317, 0.9979, 0.0554], ["Ga", 0.6662, 0.1674, 0.0568], ["Ga", 0.834, 0.4998, 0.0563], ["Ga", 0.0004, 0.8334, 0.0571], ["Ga", 0.9997, 0.3327, 0.0562], ["N", 0.0, 0.5, 0.07], ["N", 0.1667, 0.8333, 0.07], ["N", 0.0, 0.0, 0.07], ["N", 0.1667, 0.3333, 0.07], ["N", 0.3333, 0.6667, 0.07], ["N", 0.3333, 0.1667, 0.07], ["N", 0.5, 0.5, 0.07], ["N", 0.6667, 0.8333, 0.07], ["N", 0.5, 0.0, 0.07], ["N", 0.6667, 0.3333, 0.07], ["N", 0.8333, 0.6667, 0.07], ["N", 0.8333, 0.1667, 0.07], ["Ga", 0.0, 0.5, 0.1123], ["Ga", 0.1667, 0.8333, 0.1123], ["Ga", 0.0, 0.0, 0.1123], ["Ga", 0.1667, 0.3333, 0.1123], ["Ga", 0.3333, 0.6667, 0.1123], ["Ga", 0.3333, 0.1667, 0.1123], ["Ga", 0.5, 0.5, 0.1123], ["Ga", 0.6667, 0.8333, 0.1123], ["Ga", 0.5, 0.0, 0.1123], ["Ga", 0.6667, 0.3333, 0.1123], ["Ga", 0.8333, 0.6667, 0.1123], ["Ga", 0.8333, 0.1667, 0.1123], ["N", 0.1667, 0.6667, 0.1261], ["N", 0.3333, 1.0, 0.1261], ["N", 0.1667, 0.1667, 0.1261], ["N", 0.3333, 0.5, 0.1261], ["N", 0.5, 0.8333, 0.1261], ["N", 0.5, 0.3333, 0.1261], ["N", 0.6667, 0.6667, 0.1261], ["N", 0.8333, 1.0, 0.1261], ["N", 0.6667, 0.1667, 0.1261], ["N", 0.8333, 0.5, 0.1261], ["N", 0.0, 0.8333, 0.1261], ["N", 1.0, 0.3333, 0.1261], ["Ga", 0.1667, 0.6667, 0.1684], ["Ga", 0.3333, 1.0, 0.1684], ["Ga", 0.1667, 0.1667, 0.1684], ["Ga", 0.3333, 0.5, 0.1684], ["Ga", 0.5, 0.8333, 0.1684], ["Ga", 0.5, 0.3333, 0.1684], ["Ga", 0.6667, 0.6667, 0.1684], ["Ga", 0.8333, 1.0, 0.1684], ["Ga", 0.6667, 0.1667, 0.1684], ["Ga", 0.8333, 0.5, 0.1684], ["Ga", 0.0, 0.8333, 0.1684], ["Ga", 1.0, 0.3333, 0.1684], ["N", 0.0, 0.5, 0.1822], ["N", 0.1667, 0.8333, 0.1822], ["N", 0.0, 0.0, 0.1822], ["N", 0.1667, 0.3333, 0.1822], ["N", 0.3333, 0.6667, 0.1822], ["N", 0.3333, 0.1667, 0.1822], ["N", 0.5, 0.5, 0.1822], ["N", 0.6667, 0.8333, 0.1822], ["N", 0.5, 0.0, 0.1822], ["N", 0.6667, 0.3333, 0.1822], ["N", 0.8333, 0.6667, 0.1822], ["N", 0.8333, 0.1667, 0.1822], ["Ga", 0.0, 0.5, 0.2245], ["Ga", 0.1667, 0.8333, 0.2245], ["Ga", 0.0, 0.0, 0.2245], ["Ga", 0.1667, 0.3333, 0.2245], ["Ga", 0.3333, 0.6667, 0.2245], ["Ga", 0.3333, 0.1667, 0.2245], ["Ga", 0.5, 0.5, 0.2245], ["Ga", 0.6667, 0.8333, 0.2245], ["Ga", 0.5, 0.0, 0.2245], ["Ga", 0.6667, 0.3333, 0.2245], ["Ga", 0.8333, 0.6667, 0.2245], ["Ga", 0.8333, 0.1667, 0.2245], ["N", 0.1667, 0.6667, 0.2384], ["N", 0.3333, 1.0, 0.2384], ["N", 0.1667, 0.1667, 0.2384], ["N", 0.3333, 0.5, 0.2384], ["N", 0.5, 0.8333, 0.2384], ["N", 0.5, 0.3333, 0.2384], ["N", 0.6667, 0.6667, 0.2384], ["N", 0.8333, 1.0, 0.2384], ["N", 0.6667, 0.1667, 0.2384], ["N", 0.8333, 0.5, 0.2384], ["N", 0.0, 0.8333, 0.2384], ["N", 1.0, 0.3333, 0.2384], ["H", 0.3333, 1.0, 0.2604], ["H", 0.1667, 0.1667, 0.2604], ["H", 0.3333, 0.5, 0.2604], ["H", 0.5, 0.8333, 0.2604], ["H", 0.6667, 0.6667, 0.2604], ["H", 0.6667, 0.1667, 0.2604], ["H", 0.8333, 0.5, 0.2604], ["H", 0.0, 0.8333, 0.2604], ["H", 1.0, 0.3333, 0.2604], ["Ti", 0.6702, 0.4977, 0.7205], ["O", 0.4951, 0.5454, 0.6437], ["O", 0.695, 0.7785, 0.8243], ["O", 0.2556, 0.9142, 0.6979], ["Ti", 0.8416, 0.0174, 0.666], ["O", 0.0022, 0.0869, 0.7554], ["O", 0.8513, 0.1144, 0.849], ["O", 0.8047, 0.1621, 0.9605], ["O", 0.0092, 0.4577, 0.9607], ["O", 0.9848, 0.5876, 0.8802], ["O", 0.9572, 0.4114, 0.7363], ["B", 0.7373, 0.7983, 0.7155], ["O", 0.014, 0.1301, 0.8135], ["O", 0.7076, 0.1503, 0.8032], ["Ti", 0.7243, 0.1766, 0.8406], ["O", 0.9737, 0.9857, 0.8536], ["B", 0.6568, 0.4117, 0.8381], ["O", 0.6264, 0.2798, 0.8407], ["Ti", 0.2553, 0.045, 0.6745], ["O", 0.8089, 0.156, 0.6447], ["O", 0.8457, 0.7555, 0.7811], ["O", 0.1396, 0.3705, 0.8528], ["O", 0.4197, 0.0173, 0.7923], ["B", 0.0166, 0.4712, 0.6679], ["O", 0.5428, 0.5906, 0.7836], ["B", 0.6669, 0.0934, 0.9471], ["O", 0.8243, 0.6226, 0.7395], ["O", 0.2301, 0.0683, 0.7922], ["O", 0.8906, 0.148, 0.7002], ["O", 0.309, 0.2055, 0.9629], ["Ti", 0.6587, 0.641, 0.6624], ["O", 0.4082, 0.1833, 0.6487], ["B", 0.8869, 0.6776, 0.7662], ["O", 0.6672, 0.5022, 0.9074], ["Ti", 0.682, 0.7672, 0.7848], ["Ti", 0.815, 0.2713, 0.7175], ["O", 0.4593, 0.9336, 0.6453], ["O", 0.1339, 0.5112, 0.6843], ["O", 0.428, 0.7924, 0.6879], ["Ti", 0.1444, 0.7343, 0.8625], ["O", 0.2008, 0.196, 0.9185], ["O", 0.8908, 0.3573, 0.6771], ["O", 0.419, 0.1935, 0.7024], ["B", 0.4173, 0.8104, 0.6588], ["O", 0.5825, 0.615, 0.8766], ["O", 0.1692, 0.9392, 0.6423], ["Ti", 0.5626, 0.6149, 0.8375], ["O", 0.9928, 0.3218, 0.9071], ["O", 0.3084, 0.8193, 0.8868], ["O", 0.5098, 0.4228, 0.7394], ["Ti", 0.3135, 0.2773, 0.7149], ["O", 0.8529, 0.6868, 0.9615], ["B", 0.769, 0.2464, 0.6602], ["O", 0.7236, 0.8409, 0.7422], ["O", 0.1749, 0.1335, 0.6941], ["Ti", 0.5015, 0.9995, 0.8964], ["O", 0.3963, 0.6069, 0.8305], ["Ti", 0.2245, 0.4803, 0.8202], ["Ti", 0.984, 0.3048, 0.9445], ["B", 0.4751, 0.76, 0.9471], ["O", 0.885, 0.3733, 0.8577], ["O", 0.6577, 0.6699, 0.7039], ["O", 0.6067, 0.8151, 0.9579], ["O", 0.1036, 0.8128, 0.9613], ["Ti", 0.3477, 0.8435, 0.7177], ["O", 0.783, 0.5202, 0.8499], ["Ti", 0.1377, 0.1631, 0.7852], ["O", 0.9848, 0.645, 0.7754], ["O", 0.3529, 0.679, 0.961], ["O", 0.8383, 0.906, 0.6994], ["O", 0.4463, 0.372, 0.8848], ["B", 0.9846, 0.8198, 0.9596], ["O", 0.4813, 0.9724, 0.7389], ["B", 0.3261, 0.7194, 0.9021], ["O", 0.5431, 0.5154, 0.9611], ["Ti", 0.4343, 0.3917, 0.7785], ["O", 0.668, 0.1686, 0.6829], ["O", 0.9768, 0.9385, 0.9621], ["O", 0.9807, 0.0405, 0.6456], ["O", 0.3504, 0.681, 0.6441], ["O", 0.2191, 0.103, 0.8607], ["B", 0.0956, 0.9835, 0.8541], ["O", 0.4528, 0.7905, 0.9176], ["B", 0.8757, 0.491, 0.8622], ["O", 0.4165, 0.1021, 0.9023], ["B", 0.3716, 0.1074, 0.7906], ["O", 0.2754, 0.3511, 0.8023], ["O", 0.6655, 0.0913, 0.918], ["Ti", 0.8569, 0.0409, 0.7334], ["O", 0.0202, 0.5387, 0.6436], ["Ti", 0.3232, 0.1914, 0.8918], ["O", 0.16, 0.6115, 0.8411], ["O", 0.3409, 0.4344, 0.6972], ["B", 0.2161, 0.2212, 0.9472], ["B", 0.5645, 0.4975, 0.8899], ["O", 0.2672, 0.2772, 0.7533], ["O", 0.2235, 0.6934, 0.7394], ["Ti", 0.6901, 0.5181, 0.9457], ["Ti", 0.5688, 0.2677, 0.6776], ["O", 0.6264, 0.4587, 0.6798], ["O", 0.5467, 0.0356, 0.9623], ["O", 0.1916, 0.3692, 0.6441], ["O", 0.755, 0.1248, 0.7459], ["O", 0.1006, 0.8618, 0.8502], ["Ti", 0.2818, 0.5048, 0.6685], ["O", 0.8058, 0.663, 0.644], ["O", 0.1322, 0.2755, 0.9604], ["O", 0.691, 0.3416, 0.7184], ["O", 0.6923, 0.3719, 0.9615], ["O", 0.7015, 0.3091, 0.6436], ["Ti", 0.0737, 0.4461, 0.8769], ["Ti", 0.5792, 0.0245, 0.7752], ["O", 0.5931, 0.8785, 0.7838], ["O", 0.1401, 0.4971, 0.7876], ["O", 0.5725, 0.0325, 0.8621], ["O", 0.2323, 0.5841, 0.8987], ["Ti", 0.0769, 0.5624, 0.7592], ["B", 0.9441, 0.0787, 0.8394], ["O", 0.4649, 0.249, 0.7856], ["O", 0.6954, 0.8429, 0.6484], ["O", 0.5722, 0.4565, 0.826]]}, "definitions": "The barrier for holes is the channel's valence edge less the insulator's, and that for electrons is the insulator's conduction edge less the channel's. By our own rule, the glass's valence edge passes over one filled level for every 20 anions, which in oxides usually puts it 0.2 to 0.7 eV under the highest, and with nitrogen can put it further. Its conduction edge passes over up to as many empty levels that are spread over fewer than ten atoms.", "run_times": ["r²SCAN and HSE06 on the channel's crystal (4 atoms): 11 s on 16 vCPUs (Intel Xeon).", "melt, quench and vibrations of the glass with PET-MAD, 6 runs (112 atoms): 1,179 to 2,327 s each on 4 vCPUs (AMD EPYC, Intel Xeon).", "r²SCAN relaxation of the glass in the DFT code, 6 runs (112 atoms): 218 to 705 s each on 16 vCPUs (AMD EPYC, Intel Xeon).", "levels of the glass in the DFT code, once with HSE06 and twice with dielectric-dependent PBE0, 6 runs (112 atoms): 315 to 599 s each on 16 vCPUs (AMD EPYC).", "melt and quench of the insulator on the channel with PET-MAD, 10 runs (289 atoms): 810 to 5,289 s each on 16 vCPUs (AMD EPYC, Intel Xeon).", "r²SCAN relaxation of the stack in the DFT code, 10 runs (379 atoms): 434 to 1,905 s each on 16 vCPUs (Intel Xeon)."]}